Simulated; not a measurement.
{"formula": "NaClO3", "space_group": "P2_13", "property": "the electronic and static permittivities, Born charges and optical vibrations at Γ", "method": {"name": "the dielectric response, starting from the crystal as relaxed in RPBE", "program": "our DFT code", "run_in": "RPBE", "as_run": ["Our DFT code calculated the response to a field and the vibrations at Γ by perturbation theory in RPBE, for the relaxed crystal."], "by_quantity": ["birefringence: RPBE, of the electrons alone, at long wavelengths; in size", "refractive index: RPBE, of the electrons alone, at long wavelengths"], "in_general": "Perturbation theory gives the electronic permittivity and, except in most magnets, the Born charges. Where it can't take the ground state's functional, another stands in. Harmonic vibrations give the ions' part. Against measurements, r²SCAN's electronic permittivity was typically 5% off (HSE06's 2%), at worst 31% high or 66% low, and the top frequency 3%. Across 120 crystals, r²SCAN's static permittivity was typically 4% off below 20, and 21% above. Our DFT code gives the electrons' response and force constants. A repeat uses VASP. Our own scripts take slopes where runs give only forces or Berry phases, impose symmetry and sum rules, find the modes, and apply Gonze and Lee's formulas."}, "notes": ["Our DFT code calculated the response to a field and the vibrations at Γ by perturbation theory in RPBE, for the relaxed crystal."], "values": {"electronic_permittivity": 2.19, "static_permittivity": 6.6, "refractive_index": 1.48, "birefringence": 0, "lowest_optical_vibration_at_Γ_in_cm⁻¹": 64, "highest_vibration_at_Γ_without_the_longitudinal_shift_in_cm⁻¹": 926, "highest_vibration_at_Γ_with_the_longitudinal_shift_in_cm⁻¹": 964}, "structure": {"cell": {"a": 6.926}, "sites": [["Na", "4a", 0.0645, 0.0645, 0.0645], ["Cl", "4a", 0.4238, 0.4238, 0.4238], ["O", "12b", 0.0016, 0.1872, 0.4035]], "relaxed_in": "RPBE", "starting_structure": "a measured one from the Crystallography Open Database"}, "notes_on_the_results": {"notes": ["Electronic permittivity ε∞, with the ions held: 2.19. Well below the gap and above the vibrations, the mean gives a refractive index of 1.480.", "Born charges in e, as means over directions: Na +1.18, Cl +2.06 (principal values +0.97, +2.60 and +2.60), O −1.08 (principal values −1.95, −0.69 and −0.60).", "Static permittivity, with the ions free and the cell held: 6.57. Of the 4.38 that the ions add to the mean, 1.30 comes from the vibration at 100 cm⁻¹ (kinetic energy 55% O and 44% Na), 1.04 from that at 136 cm⁻¹ (59% Na, 30% O and 11% Cl) and 0.61 from that at 112 cm⁻¹ (58% O, 26% Na and 17% Cl). The lowest vibration that adds 0.1 or more is at 72 cm⁻¹ (42% O, 31% Na and 27% Cl), and adds 0.35. The polar vibrations' mean frequency, weighted by what each adds and taken over inverse squares, is 109 cm⁻¹.", "Optical vibrations at Γ, without the longitudinal shift, run from 64 to 926 cm⁻¹, and number 57. The lowest one's kinetic energy is 51% O, 29% Cl and 20% Na, and the highest one's 61% O and 39% Cl. With the field that a long polar wave brings, the highest frequency in any direction is 964 cm⁻¹."]}, "run_times": {"this_calculation": ["Our DFT code, RPBE DFPT Γ-point phonons, permittivity and Born charges with their ground state (20 atoms, 32 k-points): 64 s on 16 vCPUs (AMD EPYC)."]}}